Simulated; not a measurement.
{"formula": "CdInSbTe", "space_group": "R3m", "property": "band gap under pressure", "method": {"name": "r²SCAN+rVV10, from cells of slightly less and more volume with the shape and atoms relaxed, at 0 K", "program": "dft", "known_error": "In our tests of r²SCAN on nine mostly stiff crystals without moments, the gap's dE/d ln V was on average 1.0 eV from the measured one and its dE/dP 7 meV per GPa, though a soft crystal's error per GPa can be many times that."}, "notes": ["The remaining notes are on the crystal's structure and ground state.", "The ground state's two gaps alone don't show whether spin–orbit coupling has inverted the bands.", "Without spin–orbit coupling, a narrow gap in r²SCAN+rVV10 of a compound of Sb, Te, Hg or Tl can be too wide as well as too narrow.", "With spin–orbit coupling a gap in r²SCAN+rVV10 is usually too narrow, unless the bands are inverted, so it needn't be nearer the real one than the gap without."], "caution": "Some of these results are doubtful; see the notes after them.", "structure": {"cell": {"a": 4.605, "c": 22.666}, "sites": [["Cd", "3a", 0, 0, 0], ["In", "3a", 0, 0, 0.4961], ["Sb", "3a", 0, 0, 0.123], ["Te", "3a", 0, 0, 0.6217]], "relaxed_in": "r²SCAN+rVV10", "starting_structure": "a calculated one, made by putting other elements into a structure from the Materials Project or the Crystallography Open Database and relaxing it with the learned potential PET-OMat"}, "values": {"gap_slope_with_pressure_meV_per_GPa": 107, "gap_slope_with_log_volume_eV": -4.71, "least_direct_gap_slope_with_log_volume_eV": -4.71, "hydrostatic_bulk_modulus_GPa": 44.1}, "ground_state": {"method": "r²SCAN+rVV10", "program": "dft", "energy_above_hull_meV_per_atom": 17, "band_gap_eV": 0.52, "band_gap_with_spin_orbit_eV": 0.29, "magnetic_order": "none"}, "notes_on_the_results": {"notes": ["With 2% less and more volume (steps of 0.02 in ln V), and the shape and atoms relaxed, the pressure changes by +0.92 and −0.84 GPa, which is a bulk modulus of 44.1 GPa. Each 1% of volume changes a by 0.34% and c by 0.32%.", "The r²SCAN+rVV10 gap changes by +95 meV when squeezed and by −93 meV when stretched, so dE/d ln V is −4.71 eV and dE/dP is 106.7 meV per GPa.", "The gap stays direct, so the least direct gap has nearly the same slope.", "Spin–orbit coupling may invert the bands, and these values, which leave it out, could then be far off."]}, "run_times": {"this_property": ["r²SCAN+rVV10 relaxation in a fixed cell, 5 runs (4 atoms, 256 k-points): from 13 s (1 step) to 34 s (4 steps) on 4 vCPUs (AMD EPYC), summing to 1.9 min.", "r²SCAN+rVV10 single point with band energies, 3 runs (4 atoms, 196 k-points, bands at 39 k-points): 10 to 11 s each on 4 vCPUs (AMD EPYC), summing to 31 s.", "Together these used 9.5 vCPU-minutes."]}}